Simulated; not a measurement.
{"formula": "HfNi4Ir", "space_group": "F-43m", "property": "Mössbauer parameters", "of": {"nucleus": "193Ir"}, "method": {"name": "r²SCAN", "program": "dft", "known_error": "In our tests its isomer shifts missed 7 measured ones by 0.12 mm/s on average, of a range of 2.5, but none was in an alloy."}, "notes": ["The parameters are for atoms at rest. They are calculated with harder PAW data than usual. Velocities are for the γ ray of 73 keV.", "The hyperfine field rests on the calculated magnetic order, leaves out its orbital and dipolar parts, which can be as large, and isn't given as a value. It has hardly been tested at this nucleus, and may be several times off.", "The isomer shift is against Ir metal, from the density at the nucleus by a straight line that is fitted to the measured shifts of 7 sites. So few sites make the known error itself unsure, and five of them are complex ions, which we calculated in salts of our own choice.", "The values leave out spin–orbit coupling."], "caution": "The crystal's structure or ground state is in some doubt; see the notes after the results.", "structure": {"cell": {"a": 6.681}, "sites": [["Hf", "4a", 0, 0, 0], ["Ni", "16e", 0.6235, 0.6235, 0.6235], ["Ir", "4c", 0.25, 0.25, 0.25]], "relaxed_in": "r²SCAN", "starting_structure": "a calculated one from the Alexandria database"}, "values": {"sites": {"Ir": {"isomer_shift_mm_per_s": 0.38, "quadrupole_splitting_mm_per_s": 0, "contact_hyperfine_field_T": null}}}, "ground_state": {"method": "r²SCAN", "program": "dft", "energy_above_hull_meV_per_atom": 1, "magnetic_order": "ferromagnetic"}, "notes_on_the_results": {"notes": ["At Ir the calculation gives a contact hyperfine field of +7.4 T, counted as positive along the crystal's net spin moment.", "By Löwdin's projections, Ir's d orbitals hold 8.08 electrons. These counts move charge from anions to cations, so they compare only between sites with like neighbours, and to about 0.03 electron.", "The remaining notes are on the crystal's structure and ground state.", "DFT often gives a metal weak moments that the real one lacks, so this one's may not be real."]}, "run_times": {"this_property": ["r²SCAN single point with electric field gradients, 2 runs (6 atoms, spin-polarised, 800 eV cutoff): 2.8 min (14×14×14 k-mesh) and 3.9 min (17×17×17 k-mesh) on 4 vCPUs (AMD EPYC).", "r²SCAN single point (6 atoms, 12×12×12 k-mesh, spin-polarised): 75 s on 4 vCPUs (AMD EPYC).", "Together these used 31 vCPU-minutes."]}}